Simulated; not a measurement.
{"series": "A film of a wurtzite-type crystal (0001), 8 cation planes thick, at the polar bulk's lattice, between Co-ended CoAl(001) electrodes", "what_changes": "the film", "about": "These values are gathered from the members' own records, and the series may have further members that aren't given here. A pair of members is compared in the methods that have both. The methods disagree on it if two put it in opposite orders, each by more than any stated margin, and it's otherwise too close to tell if one is within that margin. Signs are counted likewise. A percentage is null where the mean size is within the margin. Agreement between methods doesn't show that they're right.", "quantities": [{"quantity": "the electron barrier at the top electrode, with the polarisation pointing towards it, with HSE06's band edges, in eV", "methods_and_checks": ["Each is a shorted, periodic stack at 0 K, relaxed in r²SCAN+rVV10 in VASP from one domain, with interfaces that the learned potential PET-MAD proposed. The other methods are single points on that structure. The electrodes are strained onto the film, by amounts and in cells that can differ between members. An alloy is one ordered arrangement. A stack with an electrode of pure Fe, Co or Ni has collinear spin, and any other has no spin, even if it's magnetic. A barrier is the distance from the Fermi level to the film's band edge, extrapolated to its outermost cations along the straight line of the electrostatic potential at its middle's atoms, whose slope is the field. In a polar (001) fluorite that line is fitted with a tail from each face, which falls to 31% a plane, so its field is the one that the middle would have without the faces' distortions. The values with HSE06's edges are r²SCAN+rVV10's, moved by HSE06's shift of the edge in the film's bulk, so for one bulk their changes are r²SCAN+rVV10's own. These ideal interfaces miss our marks against measured ones, which are rough, oxidised and full of defects. Our 52 barriers with HSE06's edges are a mean of 0.6 eV (28%) off, counting three that we couldn't calculate as wholly wrong, and their changes between electrodes 0.47 eV (94%), with 71% of signs right. In GaN the Fermi level always came out too near the valence band, by up to 1.2 eV. In our own tests, HSE06 in the whole stack differed from its edges alone by a mean of 0.15 eV, and by up to 0.7 (25%). An electrode twice as thick moved two stacks' barriers by up to 0.07 eV (3%), and Quantum ESPRESSO matched VASP's PBEsol barriers to a mean of 0.01 eV (under 1%). Faces of nearly the same energy can have very different barriers, and the search can miss a lower one. Between HfO₂, Hf₀.₅Zr₀.₅O₂ and ZrO₂ on one electrode, beyond the usual shift between those films, 30% of the barriers differed by over 0.25 eV (14% of their mean), and the worst by 2.5 eV, which can reverse the change on switching. So such a difference may come from the face that was found, and not from the film or electrode."], "members": [{"member": "AlN", "note": "Its cell has 58 Å², with an electrode strained by up to 5%. It has doubts on spin.", "HSE06's edges on r²SCAN+rVV10's line-up": 2.59}, {"member": "Al₀.₆₇Sc₀.₃₃N", "note": "Its cell has 83 Å², with an electrode strained by up to 4%. It has doubts on spin and a band edge that may pin a lower method.", "HSE06's edges on r²SCAN+rVV10's line-up": 0.74}, {"member": "Zn₀.₆₇Mg₀.₃₃O", "note": "Its cell has 82 Å², with an electrode strained by up to 3%. The film is reconstructed at the face that the polarisation points towards, which can move a barrier by several tenths of an eV. It has doubts on spin. ", "HSE06's edges on r²SCAN+rVV10's line-up": -0.05}]}, {"quantity": "the electron barrier at the top electrode, with the polarisation pointing towards it, in eV", "methods_and_checks": ["Each is a shorted, periodic stack at 0 K, relaxed in r²SCAN+rVV10 in VASP from one domain, with interfaces that the learned potential PET-MAD proposed. The other methods are single points on that structure. The electrodes are strained onto the film, by amounts and in cells that can differ between members. An alloy is one ordered arrangement. A stack with an electrode of pure Fe, Co or Ni has collinear spin, and any other has no spin, even if it's magnetic. A barrier is the distance from the Fermi level to the film's band edge, extrapolated to its outermost cations along the straight line of the electrostatic potential at its middle's atoms, whose slope is the field. In a polar (001) fluorite that line is fitted with a tail from each face, which falls to 31% a plane, so its field is the one that the middle would have without the faces' distortions. These ideal interfaces miss our marks against measured ones, which are rough, oxidised and full of defects. Our 52 barriers with HSE06's edges are a mean of 0.6 eV (28%) off, counting three that we couldn't calculate as wholly wrong, and their changes between electrodes 0.47 eV (94%), with 71% of signs right. In GaN the Fermi level always came out too near the valence band, by up to 1.2 eV. In our own tests, HSE06 in the whole stack differed from its edges alone by a mean of 0.15 eV, and by up to 0.7 (25%). An electrode twice as thick moved two stacks' barriers by up to 0.07 eV (3%), and Quantum ESPRESSO matched VASP's PBEsol barriers to a mean of 0.01 eV (under 1%). Faces of nearly the same energy can have very different barriers, and the search can miss a lower one. Between HfO₂, Hf₀.₅Zr₀.₅O₂ and ZrO₂ on one electrode, beyond the usual shift between those films, 30% of the barriers differed by over 0.25 eV (14% of their mean), and the worst by 2.5 eV, which can reverse the change on switching. So such a difference may come from the face that was found, and not from the film or electrode."], "members": [{"member": "AlN", "note": "Its cell has 58 Å², with an electrode strained by up to 5%. It has doubts on spin.", "r²SCAN+rVV10": 2.5, "PBEsol": 2.12, "LDA": 2.22, "RPBE": 2.17}, {"member": "Al₀.₆₇Sc₀.₃₃N", "note": "Its cell has 83 Å², with an electrode strained by up to 4%. It has doubts on spin and a band edge that may pin a lower method.", "r²SCAN+rVV10": 0.4, "PBEsol": 0.3, "LDA": 0.28, "RPBE": 0.36}, {"member": "Zn₀.₆₇Mg₀.₃₃O", "note": "Its cell has 82 Å², with an electrode strained by up to 3%. The film is reconstructed at the face that the polarisation points towards, which can move a barrier by several tenths of an eV. It has doubts on spin. ", "r²SCAN+rVV10": -0.44, "PBEsol": -0.48, "LDA": -0.46, "RPBE": -0.43}], "agreement": {"margin": 0.05, "all methods": {"on_each_member's_sign": {"agree": 3, "disagree": 0}, "on_each_pair's_order": {"agree": 3, "disagree": 0}}, "PBEsol against r²SCAN+rVV10": {"on_each_member's_sign": {"agree": 3, "disagree": 0}, "on_each_pair's_order": {"agree": 3, "disagree": 0}, "mean_difference": -0.173, "mean_absolute_difference_as_percent_of_the_mean_size": 15.6, "mean_absolute_difference_in_changes_between_members_as_percent_of_their_mean_size": 11.6}, "LDA against r²SCAN+rVV10": {"on_each_member's_sign": {"agree": 3, "disagree": 0}, "on_each_pair's_order": {"agree": 3, "disagree": 0}, "mean_difference": -0.14, "mean_absolute_difference_as_percent_of_the_mean_size": 12.6, "mean_absolute_difference_in_changes_between_members_as_percent_of_their_mean_size": 8.8}, "RPBE against r²SCAN+rVV10": {"on_each_member's_sign": {"agree": 3, "disagree": 0}, "on_each_pair's_order": {"agree": 3, "disagree": 0}, "mean_difference": -0.12, "mean_absolute_difference_as_percent_of_the_mean_size": 11.4, "mean_absolute_difference_in_changes_between_members_as_percent_of_their_mean_size": 11.6}}}, {"quantity": "the electron barrier at the top electrode, with the polarisation pointing away from it, with HSE06's band edges, in eV", "methods_and_checks": ["Each is a shorted, periodic stack at 0 K, relaxed in r²SCAN+rVV10 in VASP from one domain, with interfaces that the learned potential PET-MAD proposed. The other methods are single points on that structure. The electrodes are strained onto the film, by amounts and in cells that can differ between members. An alloy is one ordered arrangement. A stack with an electrode of pure Fe, Co or Ni has collinear spin, and any other has no spin, even if it's magnetic. A barrier is the distance from the Fermi level to the film's band edge, extrapolated to its outermost cations along the straight line of the electrostatic potential at its middle's atoms, whose slope is the field. In a polar (001) fluorite that line is fitted with a tail from each face, which falls to 31% a plane, so its field is the one that the middle would have without the faces' distortions. The values with HSE06's edges are r²SCAN+rVV10's, moved by HSE06's shift of the edge in the film's bulk, so for one bulk their changes are r²SCAN+rVV10's own. These ideal interfaces miss our marks against measured ones, which are rough, oxidised and full of defects. Our 52 barriers with HSE06's edges are a mean of 0.6 eV (28%) off, counting three that we couldn't calculate as wholly wrong, and their changes between electrodes 0.47 eV (94%), with 71% of signs right. In GaN the Fermi level always came out too near the valence band, by up to 1.2 eV. In our own tests, HSE06 in the whole stack differed from its edges alone by a mean of 0.15 eV, and by up to 0.7 (25%). An electrode twice as thick moved two stacks' barriers by up to 0.07 eV (3%), and Quantum ESPRESSO matched VASP's PBEsol barriers to a mean of 0.01 eV (under 1%). Faces of nearly the same energy can have very different barriers, and the search can miss a lower one. Between HfO₂, Hf₀.₅Zr₀.₅O₂ and ZrO₂ on one electrode, beyond the usual shift between those films, 30% of the barriers differed by over 0.25 eV (14% of their mean), and the worst by 2.5 eV, which can reverse the change on switching. So such a difference may come from the face that was found, and not from the film or electrode."], "members": [{"member": "AlN", "note": "Its cell has 58 Å², with an electrode strained by up to 5%. It has doubts on spin.", "HSE06's edges on r²SCAN+rVV10's line-up": 3.21}, {"member": "Al₀.₆₇Sc₀.₃₃N", "note": "Its cell has 83 Å², with an electrode strained by up to 4%. It has doubts on spin and a band edge that may pin a lower method.", "HSE06's edges on r²SCAN+rVV10's line-up": 1.98}, {"member": "Zn₀.₆₇Mg₀.₃₃O", "note": "Its cell has 82 Å², with an electrode strained by up to 3%. The film is reconstructed at the face that the polarisation points towards, which can move a barrier by several tenths of an eV. It has doubts on spin. ", "HSE06's edges on r²SCAN+rVV10's line-up": 0.4}]}, {"quantity": "the electron barrier at the top electrode, with the polarisation pointing away from it, in eV", "methods_and_checks": ["Each is a shorted, periodic stack at 0 K, relaxed in r²SCAN+rVV10 in VASP from one domain, with interfaces that the learned potential PET-MAD proposed. The other methods are single points on that structure. The electrodes are strained onto the film, by amounts and in cells that can differ between members. An alloy is one ordered arrangement. A stack with an electrode of pure Fe, Co or Ni has collinear spin, and any other has no spin, even if it's magnetic. A barrier is the distance from the Fermi level to the film's band edge, extrapolated to its outermost cations along the straight line of the electrostatic potential at its middle's atoms, whose slope is the field. In a polar (001) fluorite that line is fitted with a tail from each face, which falls to 31% a plane, so its field is the one that the middle would have without the faces' distortions. These ideal interfaces miss our marks against measured ones, which are rough, oxidised and full of defects. Our 52 barriers with HSE06's edges are a mean of 0.6 eV (28%) off, counting three that we couldn't calculate as wholly wrong, and their changes between electrodes 0.47 eV (94%), with 71% of signs right. In GaN the Fermi level always came out too near the valence band, by up to 1.2 eV. In our own tests, HSE06 in the whole stack differed from its edges alone by a mean of 0.15 eV, and by up to 0.7 (25%). An electrode twice as thick moved two stacks' barriers by up to 0.07 eV (3%), and Quantum ESPRESSO matched VASP's PBEsol barriers to a mean of 0.01 eV (under 1%). Faces of nearly the same energy can have very different barriers, and the search can miss a lower one. Between HfO₂, Hf₀.₅Zr₀.₅O₂ and ZrO₂ on one electrode, beyond the usual shift between those films, 30% of the barriers differed by over 0.25 eV (14% of their mean), and the worst by 2.5 eV, which can reverse the change on switching. So such a difference may come from the face that was found, and not from the film or electrode."], "members": [{"member": "AlN", "note": "Its cell has 58 Å², with an electrode strained by up to 5%. It has doubts on spin.", "r²SCAN+rVV10": 3.12, "PBEsol": 2.63, "LDA": 2.75, "RPBE": 2.7}, {"member": "Al₀.₆₇Sc₀.₃₃N", "note": "Its cell has 83 Å², with an electrode strained by up to 4%. It has doubts on spin and a band edge that may pin a lower method.", "r²SCAN+rVV10": 1.64, "PBEsol": 1.34, "LDA": 1.31, "RPBE": 1.44}, {"member": "Zn₀.₆₇Mg₀.₃₃O", "note": "Its cell has 82 Å², with an electrode strained by up to 3%. The film is reconstructed at the face that the polarisation points towards, which can move a barrier by several tenths of an eV. It has doubts on spin. ", "r²SCAN+rVV10": 0.01, "PBEsol": -0.15, "LDA": -0.14, "RPBE": -0.07}], "agreement": {"margin": 0.05, "all methods": {"on_each_member's_sign": {"agree": 2, "disagree": 0, "too_close_to_tell": 1}, "on_each_pair's_order": {"agree": 3, "disagree": 0}}, "PBEsol against r²SCAN+rVV10": {"on_each_member's_sign": {"agree": 2, "disagree": 0, "too_close_to_tell": 1}, "on_each_pair's_order": {"agree": 3, "disagree": 0}, "mean_difference": -0.317, "mean_absolute_difference_as_percent_of_the_mean_size": 19.9, "mean_absolute_difference_in_changes_between_members_as_percent_of_their_mean_size": 10.6}, "LDA against r²SCAN+rVV10": {"on_each_member's_sign": {"agree": 2, "disagree": 0, "too_close_to_tell": 1}, "on_each_pair's_order": {"agree": 3, "disagree": 0}, "mean_difference": -0.283, "mean_absolute_difference_as_percent_of_the_mean_size": 17.8, "mean_absolute_difference_in_changes_between_members_as_percent_of_their_mean_size": 7.1}, "RPBE against r²SCAN+rVV10": {"on_each_member's_sign": {"agree": 2, "disagree": 0, "too_close_to_tell": 1}, "on_each_pair's_order": {"agree": 3, "disagree": 0}, "mean_difference": -0.233, "mean_absolute_difference_as_percent_of_the_mean_size": 14.7, "mean_absolute_difference_in_changes_between_members_as_percent_of_their_mean_size": 10.9}}}, {"quantity": "the upward polarisation in the film's middle, as a share of the bulk's at the same strain, after relaxing from the upward state", "methods_and_checks": ["Each is a shorted, periodic stack at 0 K, relaxed in r²SCAN+rVV10 in VASP from one domain, with interfaces that the learned potential PET-MAD proposed. The other methods are single points on that structure. The electrodes are strained onto the film, by amounts and in cells that can differ between members. An alloy is one ordered arrangement. A stack with an electrode of pure Fe, Co or Ni has collinear spin, and any other has no spin, even if it's magnetic. The barriers' changes on switching also miss our mark. Eight are a mean of 0.7 eV (130%) from measured ones, which is worse than guessing no change. SrRuO₃'s screening length on BaTiO₃ is 2.1 and 3.4 times two measured ones. An electrode twice as thick moved two stacks' changes by 0.05 eV (14 and 10%). Faces of nearly the same energy can have very different barriers, and the search can miss a lower one. Between HfO₂, Hf₀.₅Zr₀.₅O₂ and ZrO₂ on one electrode, beyond the usual shift between those films, 30% of the barriers differed by over 0.25 eV (14% of their mean), and the worst by 2.5 eV, which can reverse the change on switching. So such a difference may come from the face that was found, and not from the film or electrode."], "members": [{"member": "AlN", "note": "Its cell has 58 Å², with an electrode strained by up to 5%. It has doubts on spin.", "r²SCAN+rVV10": 0.99}, {"member": "Al₀.₆₇Sc₀.₃₃N", "note": "Its cell has 83 Å², with an electrode strained by up to 4%. It has doubts on spin and a band edge that may pin a lower method.", "r²SCAN+rVV10": 0.92}, {"member": "Zn₀.₆₇Mg₀.₃₃O", "note": "Its cell has 82 Å², with an electrode strained by up to 3%. The film is reconstructed at the face that the polarisation points towards, which can move a barrier by several tenths of an eV. It has doubts on spin. ", "r²SCAN+rVV10": 0.98}]}, {"quantity": "the top electrode's electron barrier with the polarisation pointing away from it, less that with it pointing towards it, in eV", "methods_and_checks": ["Each is a shorted, periodic stack at 0 K, relaxed in r²SCAN+rVV10 in VASP from one domain, with interfaces that the learned potential PET-MAD proposed. The other methods are single points on that structure. The electrodes are strained onto the film, by amounts and in cells that can differ between members. An alloy is one ordered arrangement. A stack with an electrode of pure Fe, Co or Ni has collinear spin, and any other has no spin, even if it's magnetic. A barrier is the distance from the Fermi level to the film's band edge, extrapolated to its outermost cations along the straight line of the electrostatic potential at its middle's atoms, whose slope is the field. In a polar (001) fluorite that line is fitted with a tail from each face, which falls to 31% a plane, so its field is the one that the middle would have without the faces' distortions. A cubic electrode on a perovskite starts from one registry in both polarities, and otherwise each polarity has its own lowest interfaces. A change in their bonding can outweigh the imperfect screening, and reverse the sign. The barriers' changes on switching also miss our mark. Eight are a mean of 0.7 eV (130%) from measured ones, which is worse than guessing no change. SrRuO₃'s screening length on BaTiO₃ is 2.1 and 3.4 times two measured ones. An electrode twice as thick moved two stacks' changes by 0.05 eV (14 and 10%). Faces of nearly the same energy can have very different barriers, and the search can miss a lower one. Between HfO₂, Hf₀.₅Zr₀.₅O₂ and ZrO₂ on one electrode, beyond the usual shift between those films, 30% of the barriers differed by over 0.25 eV (14% of their mean), and the worst by 2.5 eV, which can reverse the change on switching. So such a difference may come from the face that was found, and not from the film or electrode."], "members": [{"member": "AlN", "note": "Its cell has 58 Å², with an electrode strained by up to 5%. It has doubts on spin.", "r²SCAN+rVV10": 0.62, "PBEsol": 0.52, "LDA": 0.52, "RPBE": 0.52}, {"member": "Al₀.₆₇Sc₀.₃₃N", "note": "Its cell has 83 Å², with an electrode strained by up to 4%. It has doubts on spin and a band edge that may pin a lower method.", "r²SCAN+rVV10": 1.24, "PBEsol": 1.03, "LDA": 1.03, "RPBE": 1.08}, {"member": "Zn₀.₆₇Mg₀.₃₃O", "note": "Its cell has 82 Å², with an electrode strained by up to 3%. The film is reconstructed at the face that the polarisation points towards, which can move a barrier by several tenths of an eV. It has doubts on spin. ", "r²SCAN+rVV10": 0.45, "PBEsol": 0.33, "LDA": 0.33, "RPBE": 0.36}], "agreement": {"margin": 0.05, "all methods": {"on_each_member's_sign": {"agree": 3, "disagree": 0}, "on_each_pair's_order": {"agree": 3, "disagree": 0}}, "PBEsol against r²SCAN+rVV10": {"on_each_member's_sign": {"agree": 3, "disagree": 0}, "on_each_pair's_order": {"agree": 3, "disagree": 0}, "mean_difference": -0.143, "mean_absolute_difference_as_percent_of_the_mean_size": 18.6, "mean_absolute_difference_in_changes_between_members_as_percent_of_their_mean_size": 13.9}, "LDA against r²SCAN+rVV10": {"on_each_member's_sign": {"agree": 3, "disagree": 0}, "on_each_pair's_order": {"agree": 3, "disagree": 0}, "mean_difference": -0.143, "mean_absolute_difference_as_percent_of_the_mean_size": 18.6, "mean_absolute_difference_in_changes_between_members_as_percent_of_their_mean_size": 13.9}, "RPBE against r²SCAN+rVV10": {"on_each_member's_sign": {"agree": 3, "disagree": 0}, "on_each_pair's_order": {"agree": 3, "disagree": 0}, "mean_difference": -0.117, "mean_absolute_difference_as_percent_of_the_mean_size": 15.2, "mean_absolute_difference_in_changes_between_members_as_percent_of_their_mean_size": 8.9}}}, {"quantity": "the top electrode's effective screening length, in Å", "methods_and_checks": ["Each is a shorted, periodic stack at 0 K, relaxed in r²SCAN+rVV10 in VASP from one domain, with interfaces that the learned potential PET-MAD proposed. The other methods are single points on that structure. The electrodes are strained onto the film, by amounts and in cells that can differ between members. An alloy is one ordered arrangement. A stack with an electrode of pure Fe, Co or Ni has collinear spin, and any other has no spin, even if it's magnetic. A barrier is the distance from the Fermi level to the film's band edge, extrapolated to its outermost cations along the straight line of the electrostatic potential at its middle's atoms, whose slope is the field. In a polar (001) fluorite that line is fitted with a tail from each face, which falls to 31% a plane, so its field is the one that the middle would have without the faces' distortions. The effective screening length is ε₀ times the barrier's change on switching, over the displacement field's. A cubic electrode on a perovskite starts from one registry in both polarities, and otherwise each polarity has its own lowest interfaces. A change in their bonding can outweigh the imperfect screening, and reverse the sign. The barriers' changes on switching also miss our mark. Eight are a mean of 0.7 eV (130%) from measured ones, which is worse than guessing no change. SrRuO₃'s screening length on BaTiO₃ is 2.1 and 3.4 times two measured ones. An electrode twice as thick moved two stacks' changes by 0.05 eV (14 and 10%). Faces of nearly the same energy can have very different barriers, and the search can miss a lower one. Between HfO₂, Hf₀.₅Zr₀.₅O₂ and ZrO₂ on one electrode, beyond the usual shift between those films, 30% of the barriers differed by over 0.25 eV (14% of their mean), and the worst by 2.5 eV, which can reverse the change on switching. So such a difference may come from the face that was found, and not from the film or electrode."], "members": [{"member": "AlN", "note": "Its cell has 58 Å², with an electrode strained by up to 5%. It has doubts on spin.", "r²SCAN+rVV10": 0.021}, {"member": "Al₀.₆₇Sc₀.₃₃N", "note": "Its cell has 83 Å², with an electrode strained by up to 4%. It has doubts on spin and a band edge that may pin a lower method.", "r²SCAN+rVV10": 0.058}, {"member": "Zn₀.₆₇Mg₀.₃₃O", "note": "Its cell has 82 Å², with an electrode strained by up to 3%. The film is reconstructed at the face that the polarisation points towards, which can move a barrier by several tenths of an eV. It has doubts on spin. ", "r²SCAN+rVV10": 0.025}]}, {"quantity": "the field along the polarisation, in MV/cm", "methods_and_checks": ["Each is a shorted, periodic stack at 0 K, relaxed in r²SCAN+rVV10 in VASP from one domain, with interfaces that the learned potential PET-MAD proposed. The other methods are single points on that structure. The electrodes are strained onto the film, by amounts and in cells that can differ between members. An alloy is one ordered arrangement. A stack with an electrode of pure Fe, Co or Ni has collinear spin, and any other has no spin, even if it's magnetic. A barrier is the distance from the Fermi level to the film's band edge, extrapolated to its outermost cations along the straight line of the electrostatic potential at its middle's atoms, whose slope is the field. In a polar (001) fluorite that line is fitted with a tail from each face, which falls to 31% a plane, so its field is the one that the middle would have without the faces' distortions. A cubic electrode on a perovskite starts from one registry in both polarities, and otherwise each polarity has its own lowest interfaces. A change in their bonding can outweigh the imperfect screening, and reverse the sign. The barriers' changes on switching also miss our mark. Eight are a mean of 0.7 eV (130%) from measured ones, which is worse than guessing no change. SrRuO₃'s screening length on BaTiO₃ is 2.1 and 3.4 times two measured ones. An electrode twice as thick moved two stacks' changes by 0.05 eV (14 and 10%). Faces of nearly the same energy can have very different barriers, and the search can miss a lower one. Between HfO₂, Hf₀.₅Zr₀.₅O₂ and ZrO₂ on one electrode, beyond the usual shift between those films, 30% of the barriers differed by over 0.25 eV (14% of their mean), and the worst by 2.5 eV, which can reverse the change on switching. So such a difference may come from the face that was found, and not from the film or electrode."], "members": [{"member": "AlN", "note": "Its cell has 58 Å², with an electrode strained by up to 5%. It has doubts on spin.", "r²SCAN+rVV10": -3.58, "PBEsol": -2.97, "LDA": -3.01, "RPBE": -3.0}, {"member": "Al₀.₆₇Sc₀.₃₃N", "note": "Its cell has 83 Å², with an electrode strained by up to 4%. It has doubts on spin and a band edge that may pin a lower method.", "r²SCAN+rVV10": -7.21, "PBEsol": -6.02, "LDA": -6.0, "RPBE": -6.3}, {"member": "Zn₀.₆₇Mg₀.₃₃O", "note": "Its cell has 82 Å², with an electrode strained by up to 3%. The film is reconstructed at the face that the polarisation points towards, which can move a barrier by several tenths of an eV. It has doubts on spin. ", "r²SCAN+rVV10": -2.52, "PBEsol": -1.87, "LDA": -1.81, "RPBE": -2.0}], "agreement": {"margin": 0.3, "all methods": {"on_each_member's_sign": {"agree": 3, "disagree": 0}, "on_each_pair's_order": {"agree": 3, "disagree": 0}}, "PBEsol against r²SCAN+rVV10": {"on_each_member's_sign": {"agree": 3, "disagree": 0}, "on_each_pair's_order": {"agree": 3, "disagree": 0}, "mean_difference": 0.817, "mean_absolute_difference_as_percent_of_the_mean_size": 18.4, "mean_absolute_difference_in_changes_between_members_as_percent_of_their_mean_size": 12.4}, "LDA against r²SCAN+rVV10": {"on_each_member's_sign": {"agree": 3, "disagree": 0}, "on_each_pair's_order": {"agree": 3, "disagree": 0}, "mean_difference": 0.83, "mean_absolute_difference_as_percent_of_the_mean_size": 18.7, "mean_absolute_difference_in_changes_between_members_as_percent_of_their_mean_size": 13.6}, "RPBE against r²SCAN+rVV10": {"on_each_member's_sign": {"agree": 3, "disagree": 0}, "on_each_pair's_order": {"agree": 3, "disagree": 0}, "mean_difference": 0.67, "mean_absolute_difference_as_percent_of_the_mean_size": 15.1, "mean_absolute_difference_in_changes_between_members_as_percent_of_their_mean_size": 8.3}}}]}